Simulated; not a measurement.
{"formula": "TiSi2", "space_group": "Fddd", "property": "the elastic constants, and the bulk, shear and Young's moduli, in a hybrid", "method": {"name": "small strains in a hybrid, starting from the crystal as relaxed in r²SCAN0", "program": "dft", "run_in": "r²SCAN0", "as_run": ["There are no elastic constants in r²SCAN0. No k-mesh that a hybrid can take was found to suit all the strained cells."], "in_general": "The crystal is strained slightly along each independent direction, in the hybrid that relaxed it and its own magnetic order. Each cell's atoms are relaxed on a coarse k-mesh, and r²SCAN's change of stress on a fine one corrects for that, except in a magnetic or correlated insulator, or where a strain nearly closes r²SCAN's gap. The moduli are Hill's means at 0 K. The DFT code relaxes the crystal and each strained cell's atoms, and gives the stresses. Our own scripts combine them and fit the constants."}, "values": {"bulk_modulus_in_GPa": null, "shear_modulus_in_GPa": null, "Young's_modulus_in_GPa": null}, "structure": {"origin_choice": 2, "cell": {"a": 4.756, "b": 8.19, "c": 8.445}, "sites": [["Ti", "8a", 0.125, 0.125, 0.125], ["Si", "16f", 0.125, 0.4613, 0.125]], "relaxed_in": "r²SCAN0", "starting_structure": "a measured one from the Crystallography Open Database"}, "notes_on_the_results": {"notes": ["There are no elastic constants in r²SCAN0. No k-mesh that a hybrid can take was found to suit all the strained cells."]}, "run_times": {"this_calculation": ["r²SCAN relaxation in a fixed cell for the elastic constants, 7 runs (6 atoms, 14×14×14 k-mesh): from 12 s (3 steps) to 65 s (5 steps) on 16 vCPUs (AMD EPYC), summing to 4.2 min."]}}